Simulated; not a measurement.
{"formula": "La4Sb2N", "space_group": "I4/mmm", "property": "magnetic ground state among collinear orders", "method": {"name": "r²SCAN+rVV10", "program": "dft", "known_error": "On metals with no moment on V to Ni or in an f shell in our tests, it told rightly whether a magnet has a net moment or is an antiferromagnet in 4 of 7, gave moments to 7 of 18 that have no magnetic order, and made weak magnets' moments several times too large. Its competing phases and elements may have used any of our builds. Put on one zero, their energies agreed within 0.13 meV per atom in nine of ten, but about one magnetic run in fifty ended in another state."}, "notes": ["The moments are spins alone, and a site's is that within a sphere whose radius is about 0.4 of its atom's shortest bond.", "A label such as La1 counts that element's sites, in the structure's order.", "The values with spin–orbit coupling rest on a further run, with no atom moved and the spins started along c. All the others leave it out."], "caution": "Some of these results are doubtful; see the notes after them.", "structure": {"cell": {"a": 4.899, "c": 17.076}, "sites": [["La", "4c", 0, 0.5, 0], ["La", "4e", 0, 0, 0.1666], ["Sb", "4e", 0, 0, 0.3588], ["N", "2a", 0, 0, 0]], "relaxed_in": "r²SCAN+rVV10", "starting_structure": "a calculated one from the Alexandria database"}, "values": {"magnetic_order": "ferromagnetic", "kind_of_order_is_decided_in_this_method": false, "net_moment_μB_per_formula_unit": 1.95, "magnetisation_T": 0.11, "site_moments_μB": {"La1": 0.1, "La2": 0.17}, "spin_polarisation_at_fermi_level_percent": -22, "with_spin_orbit": {"sizes_of_spin_moments_μB": {"La": 0.12}, "net_spin_moment_μB_per_formula_unit": 1.7}, "without_it_on_the_same_k_points": {"sizes_of_spin_moments_μB": {"La": 0.12}, "net_spin_moment_μB_per_formula_unit": 1.71}, "list_of_orders": [{"order": "parallel spins", "energy_meV_per_magnetic_atom": 0}, {"order": "no moments", "energy_meV_per_magnetic_atom": 13.2}]}, "ground_state": {"method": "r²SCAN+rVV10", "program": "dft", "energy_above_hull_meV_per_atom": 64}, "notes_on_the_results": {"notes": ["A rougher run with slight opposed spins ended close enough in energy to parallel spins that those may not be the lowest, so the kind of order isn't decided.", "By their coarse meshes of k-points, the list's energies can be several meV off.", "The polarisation is averaged over about 0.1 eV, and is negative since it favours the minority spin.", "The pairs that N bridges at over 140° are La–N–La at 4.90 Å (180°) and 5.69 Å (180°). DFT often gives a metal weak moments that the real one lacks, so this one's may not be real.", "This is the lowest state found from nine collinear starts. The list's distances and energies, per La, are from rougher runs with fewer k-points, on the structure relaxed from parallel spins. With the full k-points, and relaxed only where that promised a gain, the best other state lies 15.8 meV per La higher. Most of the moment lies outside the spheres of the atoms that count as magnetic, so these energies aren't couplings between those atoms' spins. One rougher run, whose opposed spins are slight within the atomic spheres, ended 7.8 meV per La above parallel spins, and isn't counted among the other states. So parallel spins may lead by less or not at all."]}}